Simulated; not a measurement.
{"formula": "Sr3TiGe2O9", "space_group": "P-3m1", "property": "effective masses", "method": {"name": "r²SCAN without spin–orbit coupling or phonons, as the bare bands' conductivity masses, averaged over each edge's carriers at 300 K", "program": "The DFT code and BoltzTraP2 26.3.1", "known_error": "In our tests against HSE06 with spin–orbit coupling, r²SCAN's mean masses were 8% off for the electrons of 12 semiconductors and 13% off for the holes of nine, which were mostly too light."}, "notes": ["A carrier's mass is the harmonic mean over directions.", "The distance to the next band is the least at one k-point, among the states within 0.1 eV of the edge.", "A density-of-states mass gives the effective density of states at 300 K, and can lie under the conductivity mass where a band isn't parabolic.", "The remaining notes are on the crystal's structure and ground state.", "In a wide-gap oxide of Ti, V, Nb, Ta, Mo or W, the gap in r²SCAN is typically 0 to 15% below the measured edge of absorption, by our tests."], "values": {"electron_mass_mₑ": 0.89, "electron_masses_by_direction_mₑ": {"in the ab plane": 0.82, "along c": 1.1}, "electron_density_of_states_mass_mₑ": 0.78, "effective_density_of_conduction_states_at_300_K_per_cm3": 1.7e+19, "conduction_bottom_at": "Γ", "distance_to_the_next_conduction_band_eV": 0.14, "hole_mass_mₑ": 1.8, "hole_masses_by_direction_mₑ": {"in the ab plane": 1.8, "along c": 1.8}, "hole_density_of_states_mass_mₑ": 4.7, "effective_density_of_valence_states_at_300_K_per_cm3": 2.6e+20, "valence_top_at": "A", "distance_to_the_next_valence_band_eV": 0.0}, "structure": {"cell": {"a": 5.425, "c": 6.646}, "sites": [["Sr", "1a", 0, 0, 0], ["Sr", "2d", "1/3", "2/3", 0.3303], ["Ti", "1b", 0, 0, 0.5], ["Ge", "2d", "1/3", "2/3", 0.8346], ["O", "3e", 0.5, 0, 0], ["O", "6i", 0.1695, 0.8305, 0.6703]], "relaxed_in": "r²SCAN", "starting_structure": "a calculated one from the Alexandria database"}, "ground_state": {"method": "r²SCAN", "program": "dft", "energy_above_hull_meV_per_atom": 31, "magnetic_order": "none"}, "notes_on_the_results": {"notes": ["Three bands meet at the valence top, to within 5 meV."]}, "run_times": {"this_property": ["r²SCAN single point with band energies (15 atoms, 72 k-points, bands at 55 k-points): 14 s on 4 vCPUs (AMD EPYC).", "r²SCAN single point with band energies, 4 runs (15 atoms, 72 k-points): from 8 s (bands at 99 k-points) to 20 s (bands at 320 k-points) on 16 vCPUs (AMD EPYC), summing to 49 s.", "BoltzTraP2, band interpolation and Boltzmann transport (15 atoms, 7 bands, 393 irreducible k-points): 9 s on 4 vCPUs (AMD EPYC).", "Together these used 15 vCPU-minutes."]}}